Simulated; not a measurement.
{"fragment": "Zn(C2H5)Cl", "formula": "ZnC2H5Cl", "face": "Rh(111)", "about": "Part of a network of reactions for the thermal atomic layer deposition of Rh on itself. The slab was cut from the crystal at rev-vdW-DF2's lattice (a = 3.811 Å), and is 6.6 Å thick, with its lowest 50% of atoms held. In rev-vdW-DF2's tests of this slab with Cl, CO and an adatom, a finer k-mesh than the energies' moved an energy of adsorption by up to 0.01 eV (0.6%), a wider cell (where the site was the same) by 0.04 eV (2.1%), and more held layers by 0.06 eV (3.0%), where the percentages are of those energies' mean size. The clean slab has no moment in rev-vdW-DF2, but r²SCAN+rVV10 has a magnetic state that is 3 meV an atom lower, which isn't used.", "method": "Plane-wave PAW DFT. rev-vdW-DF2 made the structures and vibrations, from starts that learned potentials proposed, and r²SCAN+rVV10, optB88-vdW and RPBE are single points on those structures. optB88-vdW is close kin to rev-vdW-DF2, so their agreement shows little, and RPBE has no dispersion, so it binds large fragments too weakly. A star marks what is adsorbed. Each fragment is alone in its cell on a clean face, where a film that grows is crowded and rough. Energies are electronic, with no zero-point energy unless they say so. The slab is Rh64, with its lowest 32 atoms held, in a cell of 1.01 nm² by 25 Å, with a dipole correction. Its k-mesh is 2×2 shifted for structures and 3×3 shifted for energies, which are extrapolated from a Gaussian smearing of 0.2 eV. Each energy had a search for lower electronic states. rev-vdW-DF2's also tested for a magnet, and the other methods have spin only where it found one. Free molecules and solids were relaxed in rev-vdW-DF2 too, in cells and meshes of their own, and each method has one cutoff for them and the slab. Atoms count as bonded within 1.22 times the sum of their covalent radii plus 0.1 Å, and hollows of different stacking aren't told apart. Wavenumbers are with the slab held still, so by the reduced mass the stretch of a bond to one of its atoms is too low, by up to about half where that atom is much the lighter.", "search": "The learned potential PET-MAD relaxed 112 starts, which were made by docking it at random sites. It then tried 64 changes to the lowest. Another learned potential relaxed 144 more starts. DFT relaxed 4 of the proposed structures.", "known_errors": ["Against 9 binding energies of H, O and small molecules on Ru, Rh and Ir, derived from measurements, the mean absolute error was 0.33 eV (29% of the mean size) in rev-vdW-DF2, 0.49 (43%) in r²SCAN+rVV10, 0.33 (29%) in optB88-vdW and 0.29 (25%) in RPBE. In rev-vdW-DF2, all of them were too strong. RPBE's error is mostly that of NH₃ and two alkanes, which it binds too weakly or not at all. In rev-vdW-DF2, 7 differences between them of over 0.2 eV (0.61 on average) were 25% off, and 100% had the right sign. So rev-vdW-DF2 missed our pass mark (0.2 eV and 25%, with differences under 50% off and 85% right in sign). Trends between faces are barely tested. No measured case had a halogen, a precursor or a large ligand, or was on Mo or a compound.", "In all 26 whole reactions that were checked against tabulated enthalpies (of metal halides, carbonyls and RuO₄), all four methods put the way from the gaseous precursor to the film too far uphill, by a mean 1.6 to 1.9 eV a molecule (47% to 57% of the mean size). Their spread doesn't show this error, and how it's shared among the steps is unknown.", "A random 75 early fragments were searched again, about three times as hard and from another seed. In rev-vdW-DF2 that found a state over 0.1 eV lower (3% of a mean formation energy) in 6 of them, by at most 0.8 eV. The larger ones among them had had about 50 to 65 starts on PET-MAD, where later ones have 112."], "first_starts_that_became_something_else_on_PET-MAD": {"Zn(C2H5)* + Cl*": 59, "ZnCl* + C2H5*": 15}, "outcome": "No minimum was found in which it stays whole. In rev-vdW-DF2 the lowest of its starts relaxed to Zn(C2H5)* + Cl*.", "run_times": ["a search for a fragment's poses with the learned potential PET-MAD (73 atoms): 761 s on 16 vCPUs (Intel Xeon).", "relaxations with a learned potential, and not DFT (73 atoms): 29 s on one shared H100.", "rev-vdW-DF2 relaxation of a slab, 5 runs (64 to 73 atoms): 27 to 354 s each on 16 vCPUs (AMD EPYC, Intel Xeon).", "rev-vdW-DF2 single point on a slab, with a search for lower electronic states, 2 runs (64 atoms): 18 to 247 s each on 16 vCPUs (AMD EPYC).", "r²SCAN+rVV10 single point on a slab, with a search for lower electronic states (64 atoms): 101 s on 16 vCPUs (AMD EPYC).", "optB88-vdW single point on a slab, with a search for lower electronic states (64 atoms): 40 s on 16 vCPUs (AMD EPYC).", "RPBE single point on a slab, with a search for lower electronic states (64 atoms): 29 s on 16 vCPUs (AMD EPYC)."]}